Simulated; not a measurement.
{"material": "amorphous Hf₀.₆Al₀.₄O₁.₈ on Ge", "family": "amorphous insulators on silicon, germanium and other cubic channels", "design": {"channel": "Ge", "host": "Hf", "guest": "Al", "share": 0.4, "nitrogen": 0}, "what": "one periodic stack of amorphous Hf₀.₆Al₀.₄O₁.₈ and Ge(001), with two interfaces", "formula": "Al18Hf27Ge88O97", "method": "A stack is periodic, with two abrupt interfaces on Ge(001), and has no native oxide, interlayer, hydrogen or fixed charge. The insulator has just enough extra anions to take the electrons of the faces' cut bonds. The insulator was melted and quenched between the faces by the learned potential PET-MAD, with every mass set to 25 u, under restraints that keep the channel whole, its back bonds free of anions, the anions apart and the film unpolarised. Then r²SCAN relaxed it for up to about eight steps at one k-point, with the channel's inner planes held, and lined up the two sides by the potentials at their atoms. The insulator's edges are medians over 6 cells of the glass alone, which PET-MAD quenched and r²SCAN relaxed. They are from PBE0 with 1/ε∞ of exact exchange, in one snapshot of PET-MAD's zero-point and 300 K vibrations. The channel's edges are HSE06's at r²SCAN's lattice, with the valence edge raised as spin–orbit coupling raises r²SCAN's. The code is our DFT code, but for the channel's lattice and spin–orbit shift and the glass's ε∞, which are VASP's.", "check_against_measurements": {"summary": "This method failed its check, against internal photoemission from one group on 12 channels and photoemission from seven groups on silicon. Between channels, a change in the insulator's conduction edge over the channel's valence edge was 0.68 eV off (root mean square), where 0.5 was allowed and predicting no change gives 0.70. A change of insulator was 0.69 eV off for electrons, against 0.64, and 0.87 for holes, against 0.92. Without silica, both were about twice as far off as predicting no change. Against internal photoemission, the conduction edges of insulators other than silica lay 0.5 eV too low on silicon, on average, and 0.5 eV too high on germanium. Barriers for holes were 0.7 eV too high on average, and Al₂O₃'s and HfO₂'s on silicon 0.9 to 2.3 eV too high. Nine of the alloy channels weren't compared, SiGe among them. The channel's gap, which the barrier for electrons subtracts, is unchecked, as are the density, the permittivity and the bonds.", "properties": {}}, "caveats": ["The potential feels no long-range field, and it sets where the ions near the interface end up, and so the interface's dipole. Melting eight pairs again in r²SCAN moved their mean barriers by up to 0.7 eV, and the standard errors leave that out.", "A stack has a gap if r²SCAN gives it over 0.3 eV at its one k-point. The others are averaged in, and the mean is unsound if they are the majority.", "By our own rule, a cell is partly crystallised if its cations' strongest Bragg peak is over half a perfect crystal's. Glassy ones have 0.15 to 0.4 of it, and some lie between.", "The hybrid's gaps of these glasses can miss those of real films by about 2 eV either way. Silica's is 9.9 eV against a measured 8.9 (Afanas'ev and Stesmans, 2000)."], "against_photoemission": "This very pair wasn't compared. In the check's HfO₂ on Ge, the insulator's conduction edge over the channel's valence edge is 0.52 eV above one group's measured value, and the barrier for holes is within 0.1 eV of what follows from that group's gap of the insulator. This design may miss by another amount.", "this_stack": {"electron_barrier_ev": 3.388, "hole_barrier_ev": 2.574, "r2scan_gap_at_one_k_point_ev": 0.379}, "mean_of_all_stacks": {"electron_barrier_ev": 2.823, "hole_barrier_ev": 3.141, "percent_with_a_gap": 100.0}, "partly_crystallised": false, "strongest_bragg_peak_of_the_cations": 0.307, "mean_atom_of_the_channel_faces": {"bonds_to_insulator_anions": 1.938, "bonds_to_insulator_cations": 0.0, "bonds_along_the_face": 0.125, "share_with_under_four_bonds": 0.0}, "largest_force_left_ev_angstrom": 0.116, "quench_ps": 14.1, "structure_from_learned_potential": {"lattice_angstrom": [[11.361, 0.0, 0.0], [0.0, 11.361, 0.0], [0.0, 0.0, 30.451]], "sites_fractional": [["Ge", 0.9763, 0.9592, 0.4706], ["Ge", 0.2985, 0.3144, 0.4698], ["Ge", 0.0216, 0.5094, 0.4679], ["Ge", 0.2263, 0.7273, 0.4619], ["Ge", 0.5028, 0.0211, 0.465], ["Ge", 0.7308, 0.2139, 0.471], ["Ge", 0.4636, 0.4629, 0.4621], ["Ge", 0.7616, 0.7547, 0.4627], ["Ge", 0.1313, 0.3721, 0.4212], ["Ge", 0.3676, 0.1402, 0.4219], ["Ge", 0.1177, 0.8705, 0.4182], ["Ge", 0.3739, 0.6198, 0.4178], ["Ge", 0.6272, 0.3664, 0.423], ["Ge", 0.8765, 0.1138, 0.4235], ["Ge", 0.6192, 0.8755, 0.4208], ["Ge", 0.8786, 0.6177, 0.4195], ["Ge", 0.9997, 0.2457, 0.3766], ["Ge", 0.2477, 0.0029, 0.3758], ["Ge", 0.997, 0.7458, 0.372], ["Ge", 0.2468, 0.4983, 0.3719], ["Ge", 0.5006, 0.2501, 0.3733], ["Ge", 0.7486, 0.9982, 0.3742], ["Ge", 0.499, 0.7494, 0.3739], ["Ge", 0.7481, 0.4955, 0.3752], ["Ge", 0.125, 0.125, 0.3264], ["Ge", 0.375, 0.375, 0.3264], ["Ge", 0.125, 0.625, 0.3264], ["Ge", 0.375, 0.875, 0.3264], ["Ge", 0.625, 0.125, 0.3264], ["Ge", 0.875, 0.375, 0.3264], ["Ge", 0.625, 0.625, 0.3264], ["Ge", 0.875, 0.875, 0.3264], ["Ge", 0.0, 0.0, 0.2798], ["Ge", 0.25, 0.25, 0.2798], ["Ge", 0.0, 0.5, 0.2798], ["Ge", 0.25, 0.75, 0.2798], ["Ge", 0.5, 0.0, 0.2798], ["Ge", 0.75, 0.25, 0.2798], ["Ge", 0.5, 0.5, 0.2798], ["Ge", 0.75, 0.75, 0.2798], ["Ge", 0.125, 0.375, 0.2332], ["Ge", 0.375, 0.125, 0.2332], ["Ge", 0.125, 0.875, 0.2332], ["Ge", 0.375, 0.625, 0.2332], ["Ge", 0.625, 0.375, 0.2332], ["Ge", 0.875, 0.125, 0.2332], ["Ge", 0.625, 0.875, 0.2332], ["Ge", 0.875, 0.625, 0.2332], ["Ge", 0.0, 0.25, 0.1865], ["Ge", 0.25, 0.0, 0.1865], ["Ge", 0.0, 0.75, 0.1865], ["Ge", 0.25, 0.5, 0.1865], ["Ge", 0.5, 0.25, 0.1865], ["Ge", 0.75, 0.0, 0.1865], ["Ge", 0.5, 0.75, 0.1865], ["Ge", 0.75, 0.5, 0.1865], ["Ge", 0.125, 0.125, 0.1399], ["Ge", 0.375, 0.375, 0.1399], ["Ge", 0.125, 0.625, 0.1399], ["Ge", 0.375, 0.875, 0.1399], ["Ge", 0.625, 0.125, 0.1399], ["Ge", 0.875, 0.375, 0.1399], ["Ge", 0.625, 0.625, 0.1399], ["Ge", 0.875, 0.875, 0.1399], ["Ge", 0.0095, 0.9904, 0.093], ["Ge", 0.254, 0.2526, 0.0917], ["Ge", 0.0063, 0.4983, 0.0916], ["Ge", 0.2575, 0.7417, 0.093], ["Ge", 0.5006, 0.002, 0.094], ["Ge", 0.7533, 0.2477, 0.0895], ["Ge", 0.5052, 0.499, 0.0892], ["Ge", 0.7513, 0.7463, 0.0935], ["Ge", 0.1437, 0.3844, 0.0431], ["Ge", 0.3786, 0.1266, 0.046], ["Ge", 0.1342, 0.8626, 0.047], ["Ge", 0.3842, 0.6284, 0.0424], ["Ge", 0.626, 0.374, 0.0382], ["Ge", 0.8931, 0.118, 0.0466], ["Ge", 0.6285, 0.8762, 0.0498], ["Ge", 0.8734, 0.6209, 0.0465], ["Ge", 0.0103, 0.2597, 0.001], ["Ge", 0.2689, 0.9837, 0.0034], ["Ge", 0.9833, 0.7614, 0.0031], ["Ge", 0.2764, 0.4982, 0.9914], ["Ge", 0.5144, 0.2253, 0.9923], ["Ge", 0.7484, 0.0054, 0.0044], ["Ge", 0.4892, 0.7839, 0.0001], ["Ge", 0.8, 0.4622, 0.9957], ["O", 0.6288, 0.4965, 0.7179], ["Al", 0.0522, 0.8498, 0.6762], ["O", 0.4211, 0.7862, 0.8174], ["O", 0.2068, 0.0438, 0.9555], ["Al", 0.1081, 0.3984, 0.6703], ["O", 0.87, 0.4542, 0.9423], ["Al", 0.1397, 0.1961, 0.8402], ["O", 0.8514, 0.6855, 0.8422], ["O", 0.9097, 0.8934, 0.9866], ["Hf", 0.0654, 0.055, 0.5806], ["O", 0.8648, 0.1176, 0.9086], ["Hf", 0.5351, 0.9268, 0.6871], ["O", 0.8772, 0.0792, 0.5908], ["O", 0.5454, 0.4148, 0.6378], ["O", 0.2006, 0.4183, 0.7198], ["O", 0.7916, 0.2426, 0.5209], ["Al", 0.7763, 0.6624, 0.6041], ["O", 0.3825, 0.5767, 0.6873], ["O", 0.7243, 0.9683, 0.9461], ["Hf", 0.8288, 0.203, 0.7287], ["O", 0.3661, 0.4029, 0.96], ["Hf", 0.6813, 0.1285, 0.9175], ["O", 0.046, 0.5833, 0.8772], ["O", 0.7131, 0.7263, 0.7831], ["O", 0.7443, 0.6018, 0.6567], ["Al", 0.7996, 0.2143, 0.5774], ["Al", 0.2165, 0.2994, 0.5765], ["Hf", 0.2988, 0.0984, 0.6408], ["O", 0.1034, 0.9722, 0.7086], ["Hf", 0.6136, 0.1064, 0.7873], ["O", 0.9817, 0.4872, 0.6629], ["O", 0.8088, 0.7517, 0.9233], ["Hf", 0.43, 0.1717, 0.8711], ["Hf", 0.5566, 0.8183, 0.7728], ["O", 0.8981, 0.8258, 0.6855], ["Al", 0.8121, 0.7831, 0.7337], ["O", 0.2454, 0.9011, 0.7752], ["Hf", 0.8423, 0.949, 0.6382], ["O", 0.8628, 0.858, 0.4858], ["O", 0.7624, 0.3188, 0.6813], ["O", 0.0616, 0.8782, 0.9081], ["Al", 0.5673, 0.4132, 0.763], ["O", 0.9027, 0.6057, 0.5839], ["O", 0.4968, 0.2934, 0.7211], ["O", 0.3899, 0.993, 0.8776], ["O", 0.2457, 0.6238, 0.7734], ["O", 0.0308, 0.5068, 0.7923], ["Hf", 0.5949, 0.2694, 0.6666], ["O", 0.6568, 0.1963, 0.6022], ["O", 0.8524, 0.9269, 0.8552], ["Hf", 0.3561, 0.8739, 0.5557], ["Hf", 0.8266, 0.5614, 0.7969], ["Al", 0.5851, 0.7981, 0.5953], ["O", 0.6816, 0.5597, 0.9007], ["O", 0.2387, 0.5822, 0.9425], ["O", 0.4309, 0.6329, 0.8856], ["O", 0.1966, 0.2655, 0.7927], ["O", 0.2681, 0.7919, 0.5099], ["Hf", 0.9789, 0.4536, 0.5836], ["Al", 0.145, 0.5722, 0.8245], ["O", 0.869, 0.381, 0.7541], ["Hf", 0.3499, 0.2579, 0.7557], ["O", 0.1612, 0.7462, 0.6829], ["Hf", 0.3276, 0.7464, 0.668], ["O", 0.4179, 0.9901, 0.5096], ["O", 0.2757, 0.3355, 0.525], ["O", 0.1443, 0.4049, 0.6131], ["O", 0.0915, 0.0462, 0.8429], ["Al", 0.2524, 0.9758, 0.7274], ["O", 0.885, 0.3475, 0.0186], ["O", 0.6591, 0.9386, 0.8049], ["O", 0.8627, 0.3412, 0.5979], ["O", 0.4078, 0.4368, 0.7693], ["O", 0.3267, 0.2414, 0.6095], ["O", 0.5098, 0.9424, 0.5931], ["Hf", 0.8898, 0.9233, 0.9189], ["O", 0.0084, 0.2779, 0.8423], ["O", 0.7264, 0.2948, 0.9019], ["O", 0.7993, 0.1246, 0.792], ["O", 0.4876, 0.1126, 0.6554], ["O", 0.5073, 0.9895, 0.7487], ["O", 0.0435, 0.9928, 0.5194], ["O", 0.545, 0.7601, 0.946], ["Hf", 0.9372, 0.0174, 0.8028], ["O", 0.4445, 0.7783, 0.725], ["Al", 0.049, 0.1188, 0.6966], ["O", 0.282, 0.8246, 0.9102], ["O", 0.8901, 0.8761, 0.7725], ["Hf", 0.3582, 0.4826, 0.8965], ["O", 0.0265, 0.2713, 0.9438], ["O", 0.6728, 0.9932, 0.6493], ["O", 0.0368, 0.2826, 0.7006], ["O", 0.5264, 0.76, 0.6484], ["O", 0.6572, 0.1421, 0.9886], ["O", 0.1257, 0.6201, 0.4807], ["O", 0.6545, 0.5117, 0.8036], ["Al", 0.6615, 0.7084, 0.9129], ["O", 0.1249, 0.1264, 0.6449], ["Hf", 0.2109, 0.9897, 0.8945], ["O", 0.7466, 0.8169, 0.602], ["O", 0.5076, 0.7682, 0.5444], ["Hf", 0.0491, 0.3449, 0.767], ["O", 0.012, 0.6784, 0.954], ["O", 0.7006, 0.6636, 0.5018], ["O", 0.6248, 0.2998, 0.8005], ["O", 0.6264, 0.795, 0.867], ["Hf", 0.5613, 0.5701, 0.6629], ["O", 0.1811, 0.723, 0.8414], ["O", 0.8604, 0.6244, 0.7359], ["Al", 0.7567, 0.8216, 0.8289], ["O", 0.6176, 0.1129, 0.4853], ["O", 0.4786, 0.3615, 0.8733], ["O", 0.6272, 0.6263, 0.5886], ["O", 0.9924, 0.4469, 0.5182], ["O", 0.6713, 0.8415, 0.7162], ["O", 0.2792, 0.1319, 0.7162], ["O", 0.0008, 0.1485, 0.759], ["Hf", 0.6499, 0.4131, 0.8586], ["Hf", 0.8298, 0.486, 0.6939], ["Al", 0.5761, 0.6331, 0.5334], ["Hf", 0.8828, 0.5948, 0.9003], ["O", 0.2395, 0.473, 0.8522], ["O", 0.4987, 0.5144, 0.514], ["O", 0.5999, 0.1112, 0.8608], ["O", 0.3183, 0.763, 0.6053], ["Hf", 0.1442, 0.7098, 0.9085], ["O", 0.3402, 0.9331, 0.6788], ["O", 0.2498, 0.003, 0.5868], ["O", 0.2521, 0.177, 0.8788], ["O", 0.394, 0.9009, 0.9851], ["O", 0.0925, 0.2163, 0.5629], ["O", 0.4285, 0.1688, 0.8032], ["O", 0.8946, 0.0854, 0.6848], ["O", 0.6667, 0.1463, 0.7238], ["O", 0.5019, 0.1867, 0.9347], ["Al", 0.2742, 0.7652, 0.7962], ["Hf", 0.446, 0.8086, 0.8819], ["Al", 0.5814, 0.0669, 0.611], ["O", 0.8416, 0.4482, 0.8549], ["Hf", 0.9092, 0.2979, 0.8968], ["Al", 0.3119, 0.5252, 0.7368], ["O", 0.0173, 0.9143, 0.6239]]}, "structure_after_r2scan": {"lattice_angstrom": [[11.361, 0.0, 0.0], [0.0, 11.361, 0.0], [0.0, 0.0, 30.451]], "sites_fractional": [["Ge", 0.9741, 0.9604, 0.4714], ["Ge", 0.2974, 0.3169, 0.4712], ["Ge", 0.0197, 0.511, 0.4701], ["Ge", 0.2243, 0.7282, 0.4633], ["Ge", 0.5015, 0.0213, 0.4661], ["Ge", 0.7277, 0.2146, 0.4719], ["Ge", 0.4621, 0.4647, 0.4633], ["Ge", 0.7596, 0.7562, 0.4646], ["Ge", 0.1285, 0.3726, 0.4218], ["Ge", 0.3659, 0.1409, 0.4221], ["Ge", 0.1178, 0.8722, 0.4188], ["Ge", 0.3732, 0.6214, 0.4186], ["Ge", 0.6254, 0.3688, 0.4235], ["Ge", 0.8747, 0.1156, 0.4238], ["Ge", 0.6181, 0.8756, 0.421], ["Ge", 0.8767, 0.6186, 0.4203], ["Ge", 0.9991, 0.2458, 0.3763], ["Ge", 0.2481, 0.0034, 0.3757], ["Ge", 0.9972, 0.746, 0.3731], ["Ge", 0.2462, 0.4984, 0.373], ["Ge", 0.5003, 0.2499, 0.3741], ["Ge", 0.7482, 0.9981, 0.3749], ["Ge", 0.4983, 0.7493, 0.3739], ["Ge", 0.748, 0.4954, 0.3753], ["Ge", 0.125, 0.125, 0.3264], ["Ge", 0.375, 0.375, 0.3264], ["Ge", 0.125, 0.625, 0.3264], ["Ge", 0.375, 0.875, 0.3264], ["Ge", 0.625, 0.125, 0.3264], ["Ge", 0.875, 0.375, 0.3264], ["Ge", 0.625, 0.625, 0.3264], ["Ge", 0.875, 0.875, 0.3264], ["Ge", 0.0, 0.0, 0.2798], ["Ge", 0.25, 0.25, 0.2798], ["Ge", 0.0, 0.5, 0.2798], ["Ge", 0.25, 0.75, 0.2798], ["Ge", 0.5, 0.0, 0.2798], ["Ge", 0.75, 0.25, 0.2798], ["Ge", 0.5, 0.5, 0.2798], ["Ge", 0.75, 0.75, 0.2798], ["Ge", 0.125, 0.375, 0.2332], ["Ge", 0.375, 0.125, 0.2332], ["Ge", 0.125, 0.875, 0.2332], ["Ge", 0.375, 0.625, 0.2332], ["Ge", 0.625, 0.375, 0.2332], ["Ge", 0.875, 0.125, 0.2332], ["Ge", 0.625, 0.875, 0.2332], ["Ge", 0.875, 0.625, 0.2332], ["Ge", 0.0, 0.25, 0.1865], ["Ge", 0.25, 0.0, 0.1865], ["Ge", 0.0, 0.75, 0.1865], ["Ge", 0.25, 0.5, 0.1865], ["Ge", 0.5, 0.25, 0.1865], ["Ge", 0.75, 0.0, 0.1865], ["Ge", 0.5, 0.75, 0.1865], ["Ge", 0.75, 0.5, 0.1865], ["Ge", 0.125, 0.125, 0.1399], ["Ge", 0.375, 0.375, 0.1399], ["Ge", 0.125, 0.625, 0.1399], ["Ge", 0.375, 0.875, 0.1399], ["Ge", 0.625, 0.125, 0.1399], ["Ge", 0.875, 0.375, 0.1399], ["Ge", 0.625, 0.625, 0.1399], ["Ge", 0.875, 0.875, 0.1399], ["Ge", 0.0064, 0.9926, 0.0936], ["Ge", 0.2519, 0.2548, 0.0928], ["Ge", 0.0037, 0.4998, 0.0922], ["Ge", 0.2542, 0.7448, 0.0939], ["Ge", 0.4982, 0.0036, 0.0947], ["Ge", 0.7517, 0.2493, 0.0898], ["Ge", 0.5027, 0.5004, 0.0903], ["Ge", 0.7484, 0.7483, 0.0946], ["Ge", 0.1403, 0.3851, 0.0438], ["Ge", 0.3754, 0.1293, 0.0472], ["Ge", 0.1299, 0.8649, 0.0476], ["Ge", 0.3799, 0.6299, 0.0443], ["Ge", 0.621, 0.3756, 0.0391], ["Ge", 0.8873, 0.1171, 0.0468], ["Ge", 0.6243, 0.8765, 0.0507], ["Ge", 0.8708, 0.6257, 0.0477], ["Ge", 0.0019, 0.2631, 0.0036], ["Ge", 0.2649, 0.9869, 0.0056], ["Ge", 0.9773, 0.7661, 0.0045], ["Ge", 0.2729, 0.5007, 0.9938], ["Ge", 0.5107, 0.2266, 0.9946], ["Ge", 0.7416, 0.0059, 0.006], ["Ge", 0.4824, 0.7859, 0.0023], ["Ge", 0.7946, 0.4661, 0.999], ["O", 0.6197, 0.5004, 0.7202], ["Al", 0.0441, 0.8526, 0.6777], ["O", 0.4115, 0.7882, 0.8194], ["O", 0.2009, 0.0466, 0.9582], ["Al", 0.1004, 0.4005, 0.672], ["O", 0.86, 0.457, 0.9456], ["Al", 0.131, 0.1973, 0.8421], ["O", 0.8406, 0.6872, 0.8445], ["O", 0.9014, 0.8974, 0.9889], ["Hf", 0.0586, 0.0589, 0.5817], ["O", 0.8573, 0.1179, 0.9114], ["Hf", 0.5284, 0.93, 0.6886], ["O", 0.8711, 0.0827, 0.5921], ["O", 0.5375, 0.4172, 0.6406], ["O", 0.1917, 0.4215, 0.7218], ["O", 0.7873, 0.245, 0.5219], ["Al", 0.7682, 0.6652, 0.6062], ["O", 0.374, 0.5795, 0.6892], ["O", 0.7159, 0.9691, 0.9485], ["Hf", 0.8202, 0.205, 0.7307], ["O", 0.3649, 0.4063, 0.9631], ["Hf", 0.6723, 0.1296, 0.9194], ["O", 0.037, 0.5881, 0.8792], ["O", 0.7039, 0.7285, 0.7851], ["O", 0.7358, 0.6046, 0.6587], ["Al", 0.7929, 0.2174, 0.5787], ["Al", 0.2099, 0.304, 0.578], ["Hf", 0.2915, 0.1017, 0.6418], ["O", 0.0954, 0.9754, 0.7098], ["Hf", 0.6047, 0.1075, 0.7891], ["O", 0.9729, 0.4879, 0.6647], ["O", 0.7999, 0.753, 0.9262], ["Hf", 0.4211, 0.1742, 0.8726], ["Hf", 0.5471, 0.8205, 0.7742], ["O", 0.8898, 0.8294, 0.6872], ["Al", 0.8036, 0.7857, 0.7353], ["O", 0.2372, 0.9034, 0.7761], ["Hf", 0.8349, 0.9526, 0.6394], ["O", 0.8601, 0.8604, 0.4867], ["O", 0.7539, 0.3213, 0.6835], ["O", 0.0542, 0.8804, 0.9116], ["Al", 0.5587, 0.4145, 0.7648], ["O", 0.8951, 0.6086, 0.5864], ["O", 0.4895, 0.2945, 0.7233], ["O", 0.382, 0.9951, 0.8803], ["O", 0.2372, 0.6253, 0.7758], ["O", 0.0225, 0.509, 0.7947], ["Hf", 0.5871, 0.271, 0.6685], ["O", 0.6501, 0.1986, 0.6035], ["O", 0.8429, 0.928, 0.8572], ["Hf", 0.349, 0.8768, 0.5572], ["Hf", 0.8184, 0.5631, 0.7986], ["Al", 0.5769, 0.8002, 0.5967], ["O", 0.6723, 0.5608, 0.9032], ["O", 0.2304, 0.5832, 0.9454], ["O", 0.4214, 0.6343, 0.8882], ["O", 0.1876, 0.2673, 0.7948], ["O", 0.2574, 0.7971, 0.5115], ["Hf", 0.9721, 0.4576, 0.5863], ["Al", 0.1359, 0.5757, 0.8268], ["O", 0.8609, 0.3841, 0.7559], ["Hf", 0.3408, 0.2605, 0.7574], ["O", 0.1537, 0.7494, 0.6844], ["Hf", 0.3196, 0.7492, 0.6691], ["O", 0.4149, 0.9913, 0.5102], ["O", 0.2714, 0.3372, 0.5262], ["O", 0.1384, 0.4092, 0.6151], ["O", 0.0819, 0.0478, 0.8454], ["Al", 0.2446, 0.9787, 0.7283], ["O", 0.88, 0.3526, 0.0221], ["O", 0.6492, 0.9403, 0.8072], ["O", 0.8551, 0.3448, 0.5993], ["O", 0.399, 0.4391, 0.771], ["O", 0.3192, 0.2462, 0.6116], ["O", 0.5031, 0.9452, 0.5946], ["Hf", 0.8822, 0.9253, 0.9204], ["O", 0.0002, 0.2786, 0.8453], ["O", 0.7181, 0.2953, 0.9041], ["O", 0.7899, 0.1255, 0.7941], ["O", 0.4798, 0.1145, 0.6566], ["O", 0.4984, 0.9912, 0.7504], ["O", 0.0398, 0.9963, 0.5201], ["O", 0.5365, 0.7601, 0.9485], ["Hf", 0.9281, 0.0191, 0.8047], ["O", 0.4356, 0.7794, 0.7267], ["Al", 0.0404, 0.1211, 0.6975], ["O", 0.2741, 0.8264, 0.9126], ["O", 0.8815, 0.8782, 0.7745], ["Hf", 0.35, 0.4844, 0.8986], ["O", 0.0173, 0.2752, 0.9466], ["O", 0.6662, 0.9973, 0.6511], ["O", 0.0303, 0.2841, 0.7023], ["O", 0.5185, 0.7639, 0.6501], ["O", 0.6538, 0.1453, 0.991], ["O", 0.1244, 0.6206, 0.4816], ["O", 0.6468, 0.5125, 0.8059], ["Al", 0.6527, 0.7094, 0.9152], ["O", 0.1175, 0.1293, 0.6461], ["Hf", 0.2032, 0.9917, 0.8969], ["O", 0.7385, 0.8195, 0.6037], ["O", 0.5011, 0.7702, 0.5453], ["Hf", 0.0415, 0.3479, 0.7684], ["O", 0.0043, 0.6803, 0.9564], ["O", 0.6982, 0.6681, 0.5044], ["O", 0.6155, 0.3012, 0.8027], ["O", 0.6177, 0.7969, 0.8697], ["Hf", 0.5527, 0.5729, 0.665], ["O", 0.1728, 0.7268, 0.8432], ["O", 0.8513, 0.627, 0.7379], ["Al", 0.747, 0.8232, 0.8308], ["O", 0.6162, 0.1124, 0.4859], ["O", 0.4702, 0.3631, 0.8761], ["O", 0.6193, 0.6291, 0.5905], ["O", 0.9912, 0.4507, 0.5207], ["O", 0.663, 0.8446, 0.7182], ["O", 0.2723, 0.1348, 0.7175], ["O", 0.9907, 0.151, 0.7612], ["Hf", 0.6415, 0.4142, 0.8607], ["Hf", 0.821, 0.4883, 0.6955], ["Al", 0.5715, 0.6358, 0.5349], ["Hf", 0.874, 0.5974, 0.9025], ["O", 0.2297, 0.4766, 0.8552], ["O", 0.4957, 0.5159, 0.5152], ["O", 0.5902, 0.1127, 0.8632], ["O", 0.3122, 0.765, 0.6061], ["Hf", 0.1366, 0.7122, 0.9107], ["O", 0.3323, 0.9356, 0.68], ["O", 0.2435, 0.0068, 0.5877], ["O", 0.2433, 0.1786, 0.881], ["O", 0.3877, 0.9025, 0.9872], ["O", 0.0865, 0.2204, 0.5646], ["O", 0.419, 0.172, 0.8053], ["O", 0.886, 0.088, 0.6865], ["O", 0.6585, 0.1481, 0.7258], ["O", 0.4935, 0.1867, 0.9378], ["Al", 0.2651, 0.7677, 0.7975], ["Hf", 0.4372, 0.8102, 0.8835], ["Al", 0.5748, 0.0692, 0.6126], ["O", 0.8334, 0.4499, 0.8577], ["Hf", 0.9, 0.2987, 0.8989], ["Al", 0.3035, 0.5281, 0.7385], ["O", 0.0105, 0.9173, 0.6254]]}, "definitions": "The barrier for holes is the channel's valence edge less the insulator's, and that for electrons is the insulator's conduction edge less the channel's. By our own rule, the glass's valence edge passes over one filled level for every 20 anions, which in oxides usually puts it 0.2 to 0.7 eV under the highest, and with nitrogen can put it further. Its conduction edge passes over up to as many empty levels that are spread over fewer than ten atoms.", "run_times": ["r²SCAN and HSE06 on the channel's crystal in our DFT code (8 atoms): 44 s on 16 vCPUs (Intel Xeon).", "melt, quench and vibrations of the glass with PET-MAD, 6 runs (112 atoms): 1,629 to 2,533 s each on 4 vCPUs (AMD EPYC).", "r²SCAN relaxation of the glass in our DFT code, 6 runs (112 atoms): 223 to 724 s each on 16 vCPUs (AMD EPYC, Intel Xeon).", "levels of the glass in our DFT code, once with HSE06 and twice with dielectric-dependent PBE0, 6 runs (112 atoms): 414 to 774 s each on 16 vCPUs (AMD EPYC, Intel Xeon).", "melt and quench of the insulator on the channel with PET-MAD, 10 runs (230 atoms): 593 to 1,357 s each on 16 vCPUs (AMD EPYC, Intel Xeon).", "r²SCAN relaxation of the stack in our DFT code, 10 runs (230 atoms): 301 to 715 s each on 16 vCPUs (AMD EPYC, Intel Xeon)."]}